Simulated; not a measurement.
{"formula": "MnPtTeO6", "space_group": "P-31c", "property": "phonon spectrum", "method": {"name": "harmonic phonons by finite displacements in r²SCAN+U", "program": "The DFT code for the forces and phonopy 4.13 for the interpolation, with our own scripts for the force constants and sums", "known_error": "In our tests of r²SCAN on magnetic insulators, mostly with a U, the highest optical frequency at Γ, without any longitudinal shift, was typically 1% from the measured one and at worst 35% (17 crystals), and the entropy, which lacks the spins' part, up to 22% too low (4)."}, "notes": ["The force constants are from frozen waves at 4 distinct wavevectors, on a superlattice that is at least 10 Å across.", "The LO–TO splitting is from Born charges and ε∞ found by perturbation theory with PBEsol+U, on the crystal as relaxed in PBEsol+U, with a U of 3.9 eV on Mn, so the longitudinal modes and the highest frequency are less sure than the rest.", "The sums over the modes are given whether or not the crystal survives to each temperature, and leave out anharmonicity, thermal expansion and the spins' part.", "An instability between the calculated wavevectors could be missed, as could a weak one to a uniform strain.", "The Debye temperature is that of a Debye spectrum with the same mean frequency, and can lie far from the usual one, which rests on the sound waves.", "The dispersion's lines are in the reciprocal axes of the conventional cell, and run from Γ up to the wave that doubles the primitive cell. A point with * is interpolated, which is least sure for the lowest branches, and can make a real mode imaginary. At ζ = 0 the longitudinal modes have their shift for that direction.", "The values leave out spin–orbit coupling.", "The remaining notes are on the crystal's structure and ground state.", "In our tests on oxides of divalent Mn or Ni, the gap in r²SCAN with a U was mostly too narrow, by up to 1.8 eV.", "r²SCAN+U can choose the wrong magnetic order, or give one to a crystal that really has none."], "structure": {"cell": {"a": 5.168, "c": 9.218}, "sites": [["Mn", "2b", 0, 0, 0], ["Pt", "2c", "1/3", "2/3", 0.25], ["Te", "2d", "2/3", "1/3", 0.25], ["O", "12i", 0.0093, 0.3585, 0.6353]], "relaxed_in": "r²SCAN+U (U = 1.7 eV on Mn)", "starting_structure": "a calculated one from the Alexandria database"}, "values": {"has_imaginary_modes": false, "highest_frequency_cm-1": 676, "optical_frequencies_at_gamma_cm-1": [67, 67, 106, 151, 153, 153, 172, 173, 173, 192, 215, 233, 233, 263, 269, 269, 290, 297, 297, 303, 303, 338, 338, 355, 364, 364, 379, 521, 521, 526, 526, 541, 555, 568, 568, 585, 585, 585, 594, 594, 594, 598, 598, 599, 640, 640, 645, 647, 652, 652, 676], "frequencies_at_zone_boundary_cm-1": {"A": [44, 44, 44, 44, 72, 72, 164, 164, 164, 164, 175, 175, 220, 220, 250, 250, 250, 250, 274, 274, 298, 298, 298, 298, 354, 354, 354, 354, 369, 369, 523, 523, 523, 523, 547, 547, 577, 577, 577, 577, 590, 590, 595, 595, 595, 595, 646, 646, 647, 647, 647, 647, 674, 674], "M": [85, 88, 95, 97, 114, 134, 143, 146, 156, 162, 163, 176, 183, 199, 210, 228, 239, 250, 261, 271, 280, 289, 295, 315, 318, 344, 345, 356, 382, 396, 519, 530, 537, 539, 541, 547, 571, 585, 593, 593, 599, 603, 606, 608, 610, 616, 620, 621, 633, 639, 650, 656, 663, 669], "L": [91, 91, 93, 93, 121, 121, 152, 152, 155, 155, 166, 166, 191, 191, 216, 216, 246, 246, 274, 274, 279, 279, 303, 303, 336, 336, 350, 350, 389, 389, 525, 525, 532, 532, 549, 549, 583, 583, 588, 588, 591, 591, 604, 604, 621, 621, 628, 628, 636, 636, 648, 648, 667, 667]}, "dispersion_cm-1": {"(ζ, 0, 0)": {"ζ = 0": [0, 0, 0, 67, 67, 106, 151, 153, 153, 172, 173, 190, 192, 215, 233, 234, 263, 269, 269, 290, 297, 301, 303, 303, 338, 347, 355, 364, 364, 379, 521, 526, 526, 541, 555, 568, 568, 575, 585, 585, 593, 593, 594, 598, 598, 599, 620, 640, 640, 645, 647, 652, 666, 676], "ζ = 1/4*": [48, 62, 83, 90, 114, 117, 142, 150, 157, 161, 173, 174, 176, 195, 236, 236, 250, 256, 271, 275, 280, 294, 306, 310, 332, 342, 349, 360, 379, 386, 523, 525, 536, 542, 544, 557, 576, 578, 578, 592, 592, 596, 597, 603, 609, 611, 620, 636, 641, 643, 647, 650, 667, 670], "ζ = 1/2": [85, 88, 95, 97, 114, 134, 143, 146, 156, 162, 163, 176, 183, 199, 210, 228, 239, 250, 261, 271, 280, 289, 295, 315, 318, 344, 345, 356, 382, 396, 519, 530, 537, 539, 541, 547, 571, 585, 593, 593, 599, 603, 606, 608, 610, 616, 620, 621, 633, 639, 650, 656, 663, 669]}, "(ζ, ζ, 0)": {"ζ = 0": [0, 0, 0, 67, 67, 106, 151, 153, 153, 172, 173, 190, 192, 215, 233, 234, 263, 269, 269, 290, 297, 301, 303, 303, 338, 347, 355, 364, 364, 379, 521, 526, 526, 541, 555, 568, 568, 575, 585, 585, 593, 593, 594, 598, 598, 599, 620, 640, 640, 645, 647, 652, 666, 676], "ζ = 1/3*": [104, 104, 117, 117, 123, 124, 139, 139, 157, 160, 163, 163, 188, 188, 209, 209, 228, 234, 274, 282, 286, 286, 310, 310, 338, 338, 342, 342, 383, 395, 522, 529, 536, 536, 542, 542, 577, 577, 584, 587, 600, 600, 606, 613, 613, 621, 621, 626, 637, 637, 652, 652, 667, 668], "ζ = 1/2": [85, 88, 95, 97, 114, 134, 143, 146, 156, 162, 163, 176, 183, 199, 210, 228, 239, 250, 261, 271, 280, 289, 295, 315, 318, 344, 345, 356, 382, 396, 519, 530, 537, 539, 541, 547, 571, 585, 593, 593, 599, 603, 606, 608, 610, 616, 620, 621, 633, 639, 650, 656, 663, 669]}, "(0, 0, ζ)": {"ζ = 0": [0, 0, 0, 67, 67, 106, 153, 153, 172, 173, 173, 178, 215, 215, 233, 233, 266, 269, 269, 290, 297, 297, 303, 303, 338, 338, 355, 364, 364, 379, 521, 521, 526, 526, 541, 555, 568, 568, 585, 585, 585, 593, 593, 594, 598, 598, 640, 640, 645, 647, 652, 652, 665, 676], "ζ = 1/4*": [23, 23, 39, 61, 61, 96, 157, 157, 170, 170, 173, 177, 217, 218, 238, 238, 263, 263, 268, 284, 297, 297, 301, 301, 344, 344, 360, 361, 361, 377, 521, 521, 525, 525, 543, 552, 571, 571, 583, 583, 587, 593, 593, 593, 598, 598, 642, 642, 645, 646, 651, 651, 668, 676], "ζ = 1/2": [44, 44, 44, 44, 72, 72, 164, 164, 164, 164, 175, 175, 220, 220, 250, 250, 250, 250, 274, 274, 298, 298, 298, 298, 354, 354, 354, 354, 369, 369, 523, 523, 523, 523, 547, 547, 577, 577, 577, 577, 590, 590, 595, 595, 595, 595, 646, 646, 647, 647, 647, 647, 674, 674]}}, "density_of_states": {"bin_width_cm-1": 40, "percent_of_modes": [0, 2, 6, 9, 8, 4, 8, 7, 7, 4, 0, 0, 0, 11, 12, 13, 9]}, "mean_frequency_cm-1": 390, "mean_frequency_by_element_cm-1": {"Mn": 170, "Pt": 204, "Te": 252, "O": 480}, "debye_temperature_of_the_mean_frequency_K": 748, "widest_gap_cm-1": 120, "branch_groups": [{"branches": 30, "range_cm-1": [0, 399], "kinetic_energy_percent": {"O": 45, "Mn": 20, "Pt": 18, "Te": 17}}, {"branches": 24, "range_cm-1": [519, 676], "kinetic_energy_percent": {"O": 94}}], "zero_point_energy_meV_per_atom": 72.5, "vibrational_free_energy_meV_per_atom": {"50 K": 72, "100 K": 71, "200 K": 63, "298 K": 48, "600 K": -31, "1000 K": -192}, "vibrational_entropy_J_per_K_mol_atoms": {"50 K": 1.1, "100 K": 4.1, "200 K": 11.2, "298 K": 17.6, "600 K": 32.2, "1000 K": 44.3}, "isochoric_heat_capacity_J_per_K_mol_atoms": {"50 K": 2.5, "100 K": 6.9, "200 K": 13.9, "298 K": 18.2, "600 K": 22.8, "1000 K": 24.1}, "isochoric_specific_heat_at_298_K_J_per_g_K": 0.346, "mean_on_site_force_constant_N_per_m": {"Mn": 101, "Pt": 739, "Te": 673, "O": 243}, "rms_displacement_along_one_axis_at_298_K_Å": {"Mn": 0.079, "Pt": 0.055, "Te": 0.057, "O": 0.076}, "rms_displacement_along_one_axis_at_0_K_Å": {"Mn": 0.044, "Pt": 0.025, "Te": 0.028, "O": 0.053}, "rms_displacement_by_axis_at_298_K_Å": {"Mn": {"c": 0.078, "perpendicular to c": 0.079}, "Pt": {"c": 0.065, "perpendicular to c": 0.05}, "Te": {"c": 0.066, "perpendicular to c": 0.052}, "O": {"c": 0.082, "perpendicular to c": 0.074}}}, "ground_state": {"method": "r²SCAN+U", "program": "dft", "energy_above_hull_meV_per_atom": 0, "magnetic_order": "antiferromagnetic"}, "notes_on_the_results": {"notes": ["The optical frequencies at Γ are without the shift of the longitudinal modes, which takes none above the highest.", "The zone's boundary is listed only where a wave doubles the cell. The softest mode there has 44% of its kinetic energy on Pt, 28% on Te and 21% on O, and moves the atoms mostly perpendicular to c.", "The forces are those of its calculated antiferromagnetic order at 0 K."]}, "run_times": {"this_property": ["r²SCAN+U single point, 48 runs (spin-polarised): from 13 s (18 atoms, 144 k-points) to 95 s (36 atoms, 72 k-points) on 16 vCPUs, summing to 41 min.", "PBEsol+U single point (18 atoms, 48 k-points, spin-polarised): 9 s on 4 vCPUs (AMD EPYC).", "PBEsol+U single point (18 atoms, 196 k-points, spin-polarised): 10 s on 16 vCPUs (AMD EPYC).", "PBEsol+U relaxation (18 atoms, 48 k-points, spin-polarised, 6 steps): 11 s on 16 vCPUs (AMD EPYC).", "PBEsol+U single point with band energies, 2 runs (18 atoms, 196 k-points, spin-polarised): 12 s (bands at 56 k-points) and 18 s (bands at 73 k-points) on 16 vCPUs (AMD EPYC).", "PBEsol+U DFPT permittivity and Born charges with their ground state (18 atoms, 75 k-points, further k-points of its own for the field's response, spin-polarised): 33 s on 16 vCPUs (AMD EPYC).", "phonopy, phonon spectrum and thermal properties from given force constants (18 atoms): 6 s on 4 vCPUs (AMD EPYC).", "phonopy, phonon density of states from given force constants (18 atoms): 4 s on 4 vCPUs (AMD EPYC).", "phonopy, phonon dispersion from given force constants (18 atoms): 2 s on 4 vCPUs (AMD EPYC).", "Together these used 11 vCPU-hours."]}}